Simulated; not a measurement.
{"formula": "Sr2PdPtN2", "space_group": "Pmmm", "property": "Bader charges", "method": {"name": "r²SCAN, with Bader's analysis of the density", "program": "our DFT code", "known_error": "In our tests on over 100 crystals, our DFT code's and VASP's mean charges of an element differed by 0.01 e in the median, and by about 0.3 e at most, in perchlorates, where our DFT code's match a calculation with all the electrons."}, "notes": ["Sites are numbered by element in the order of the structure's list, and are given only where an element's atoms differ by 0.05 e or more.", "A Bader charge is not an oxidation state: in a salt it's usually smaller, and in an alloy it also counts how the atoms share the space.", "Our own script averages the atoms' charges, and gives any maximum of the density on a bond between two like atoms of a non-metal or metalloid to those atoms.", "Electrons between the atoms, as in an electride, count as an atom's unless the density has a maximum there.", "The values leave out spin–orbit coupling."], "structure": {"cell": {"a": 3.795, "b": 3.908, "c": 7.606}, "sites": [["Sr", "2q", 0, 0, 0.2452], ["Pd", "1f", 0.5, 0.5, 0], ["Pt", "1h", 0.5, 0.5, 0.5], ["N", "1b", 0.5, 0, 0], ["N", "1g", 0, 0.5, 0.5]], "relaxed_in": "r²SCAN", "starting_structure": "a calculated one from the Open Quantum Materials Database"}, "values": {"mean_charges_e": {"Sr": 1.47, "Pd": -0.14, "Pt": -0.17, "N": -1.31}, "charges_of_unlike_sites_e": {"N1": -1.37, "N2": -1.26}, "mean_basin_volumes_Å3": {"Sr": 17.7, "Pd": 24.2, "Pt": 26.6, "N": 13.3}}, "ground_state": {"method": "r²SCAN", "program": "our DFT code", "energy_above_hull_meV_per_atom": 25, "magnetic_order": "none"}, "run_times": {"this_property": ["Our DFT code, r²SCAN single point with Bader charges (6 atoms, 800 k-points): 12 s on 4 vCPUs (AMD EPYC)."]}}